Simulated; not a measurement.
{"formula": "AgAu6Sb", "space_group": "Fmmm", "property": "Mössbauer parameters", "of": {"nucleus": "121Sb"}, "method": {"name": "r²SCAN", "program": "dft", "known_error": "In our tests its isomer shifts missed 16 measured ones by 0.5 mm/s on average, and its quadrupole couplings missed 83 measured ones of various elements, three of them Sb's, by 10% in the median."}, "notes": ["The parameters are for atoms at rest. Velocities are for the γ ray of 37.13 keV. The coupling is eQVzz, for the ground level's tabulated quadrupole moment Q of −543 mb (Stone, IAEA, INDC(NDS)-0833, 2021).", "The isomer shift is against InSb, from the density at the nucleus by a straight line that is fitted to the measured shifts of 16 sites. In our tests that line put InSb itself at +0.47 mm/s, and not at zero. How well it ranks similar crystals hasn't been tested.", "Spin–orbit coupling is left out, which can move the gradients at and beside Au and Sb. In our tests it moved some heavy elements' by next to nothing, and Bi's in Bi₂Se₃ by over half."], "values": {"sites": {"Sb": {"isomer_shift_mm_per_s": -3.4, "quadrupole_coupling_mm_per_s": 3.44, "Vzz_1e21_V_per_m2": -7.84, "asymmetry": 0.39, "Vzz_axis": "along a (towards a neighbouring Ag)"}}}, "structure": {"cell": {"a": 5.983, "b": 8.09, "c": 12.188}, "sites": [["Ag", "4a", 0, 0, 0], ["Au", "8i", 0, 0, 0.244], ["Au", "16j", 0.25, 0.25, 0.1278], ["Sb", "4b", 0, 0, 0.5]], "relaxed_in": "r²SCAN", "starting_structure": "a calculated one from the Alexandria database"}, "ground_state": {"method": "r²SCAN", "program": "dft", "energy_above_hull_meV_per_atom": 71, "magnetic_order": "none"}, "notes_on_the_results": {"notes": ["By Löwdin's projections, Sb's valence shell holds 1.88 s and 3.55 p electrons, of which the p orbital along the axis of Vzz holds 1.22 electrons, and the two across it 1.16 each on average. These counts move charge from anions to cations, so they compare only between sites with like neighbours, and to about 0.03 electron. In our tests an imbalance of under 0.2 electron followed the gradient poorly. In a few test crystals an s electron was worth about −19 mm/s of shift, and a p electron +1."]}, "run_times": {"this_property": ["r²SCAN single point with electric field gradients, 2 runs (8 atoms): 15 s (1,440 k-points) and 19 s (2,700 k-points) on 16 vCPUs (AMD EPYC).", "r²SCAN single point (8 atoms, 576 k-points): 40 s on 4 vCPUs (AMD EPYC).", "Together these used 12 vCPU-minutes."]}}